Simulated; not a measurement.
{"formula": "Pd2AuGe4", "space_group": "R-3m", "property": "orbital make-up of the electronic states", "method": {"name": "r²SCAN, with Löwdin's projections of the states", "program": "our DFT code", "known_error": "In our tests on 61 crystals, our DFT code and VASP agreed within 0.05 eV on a centre and 1 point on a share nine times in ten, but another choice of orbitals often changes a share by 10 to 60% of itself, and typically moves a centre by 0.1 eV, or by 0.3 for an early metal's d and 0.7 for a metal's p."}, "notes": ["Our DFT code projects the states on free atoms' orbitals, made orthogonal by Löwdin's method, and our own script averages over energy, so counts and shares are approximate.", "A shell's centre is the mean energy of the middle 80% of its filled states, over all its element's atoms, and its marks are the means around their 10% and 90% points. Its count includes its share of the bonds, so a formally empty shell has one too.", "Energies are from the Fermi level, and states are counted down to −12 eV, or −17 for Ge 4s and Ge 4p. A shell may have gaps between its marks, so its centre is a mean and needn't be a level. Weight in a distant band can pull a mark far out, and the centre too.", "Densities of states are of both spins, and are converged to about 5%, except beside narrow peaks and in dips. Those at the Fermi level are averaged over about 0.1 eV, so beside a steep edge they take in its tail.", "The rest of the states lies in shells that aren't named, such as most elements' outer s, or in no orbital, as between the atoms. Most metals' empty p shells aren't projected on, so their neighbours' counts and shares take in part of that weight.", "These states are calculated without spin–orbit coupling, which would split Au 5d."], "structure": {"cell": {"a": 4.033, "c": 27.095}, "sites": [["Pd", "6c", 0, 0, 0.1011], ["Au", "3a", 0, 0, 0], ["Ge", "6c", 0, 0, 0.1959], ["Ge", "6c", 0, 0, 0.3857]], "relaxed_in": "r²SCAN", "starting_structure": "a calculated one from the Alexandria database"}, "values": {"filled_shells": {"Pd 4d": {"electrons_per_atom": 9.2, "centre_eV": -4.05, "lower_mark_eV": -6.2, "upper_mark_eV": -2.3}, "Au 5d": {"electrons_per_atom": 9.5, "centre_eV": -5.22, "lower_mark_eV": -6.5, "upper_mark_eV": -3.4}, "Ge 4s": {"electrons_per_atom": 1.6, "centre_eV": -8.48, "lower_mark_eV": -11.1, "upper_mark_eV": -2.0}, "Ge 4p": {"electrons_per_atom": 2.6, "centre_eV": -3.74, "lower_mark_eV": -7.8, "upper_mark_eV": -0.8}}, "states_at_the_fermi_level_per_eV_per_atom": 0.34, "mean_states_per_eV_per_atom_in_ranges_from_the_fermi_level": {"−1.5 to 0 eV": 0.38, "−0.3 to 0 eV": 0.32, "0 to 0.3 eV": 0.36, "0 to 1.5 eV": 0.38}, "shares_at_the_fermi_level_percent": {"Ge 4p": 59, "Pd 4d": 17, "Ge 4s": 12, "Au 5d": 6, "the rest": 6}, "states_at_the_fermi_level_per_eV_per_atom_of_its_element": {"Pd 4d": 0.21, "Au 5d": 0.14, "Ge 4s": 0.074, "Ge 4p": 0.35}}, "ground_state": {"method": "r²SCAN", "program": "our DFT code", "energy_above_hull_meV_per_atom": 109, "magnetic_order": "none"}, "notes_on_the_results": {"notes": ["Within 1.5 eV of the Fermi level the density of states, per eV and atom and averaged over about 0.1 eV, is highest (0.47) at −1.35 eV. Within 1.5 eV of the Fermi level it is lowest (0.30) at the upper end of that range."]}, "run_times": {"this_property": ["Our DFT code, r²SCAN single point with density of states (7 atoms, 10×10×10 k-mesh, 19×19×19 k-mesh for the density of states): 48 s on 16 vCPUs (Intel Xeon)."]}}